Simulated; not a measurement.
{"formula": "Rb2RhF6", "space_group": "P-3m1", "property": "magnetocrystalline anisotropy and orbital moments", "method": {"name": "r²SCAN with spin–orbit coupling", "program": "dft", "known_error": "Our tests hardly cover such a crystal, and so don't give its error."}, "notes": ["In the calculated order, spins are opposed in all of the Rh–Rh pairs at 4.78 Å and in none at 5.91 Å. The real crystal's pattern can be another.", "With 4d and 5d ions we have set three insulators against measurements, whose sizes are uncertain by a factor of two or three. For SrRu₂O₆ and NaOsO₃ r²SCAN gave the measured easy axis, but a smaller size, by up to about five times, or fifteen with canting left out. For (NH₄)₂ReF₆, with rubidium standing in for its ammonium, it gave about twice the size that a powder's susceptibility suggests, and the other sign.", "The finest k-mesh has 240 points, with a smearing of 0.05 eV.", "The anisotropy is for 0 K, and includes the dipolar energy.", "The remaining notes are on the crystal's structure and ground state.", "r²SCAN can choose the wrong magnetic order, or give one to a crystal that really has none."], "caution": "Some of these results are doubtful; see the notes after them.", "values": {"anisotropy_constant_MJ_per_m3": -5.77, "anisotropy_energy_meV_per_magnetic_atom": -5.2, "easy_plane_at_right_angles_to": "c", "direction_is_clear_of_the_known_error": null}, "structure": {"cell": {"a": 5.913, "c": 4.778}, "sites": [["Rb", "2d", "1/3", "2/3", 0.2899], ["Rh", "1a", 0, 0, 0], ["F", "6i", 0.1562, 0.8438, 0.7771]], "relaxed_in": "r²SCAN", "starting_structure": "a calculated one from the Materials Project"}, "ground_state": {"method": "r²SCAN", "program": "dft", "energy_above_hull_meV_per_atom": 0, "magnetic_order": "antiferromagnetic"}, "notes_on_the_results": {"notes": ["These values may be far off, even in sign, since it is an insulator whose Rh has 3 of one spin's d orbitals, and 2 of the other's, over 80% full.", "The anisotropy is from self-consistent runs with spin–orbit coupling, since second variation fails for it. In r²SCAN, without the coupling, the spin moments within atomic spheres are Rh ±0.59, F ±0.04 μB. Without spin–orbit coupling, and on a rough k-mesh, the gap is about 0.5 eV. With the coupling, the narrowest in the self-consistent runs is 0.46 eV.", "The spins come out lying in the plane at right angles to c. Along c they cost 5.21 meV per magnetic atom more, so K = −5.77 MJ/m³.", "No orbital moments are given, since they come from second variation, which fails for this crystal.", "The remaining notes are on the crystal's structure and ground state.", "Learned potentials relaxed some other structures of this formula and put them higher, and DFT didn't calculate them, so one may still be lower.", "Without a U, the gap in r²SCAN of a compound with moments on an open d shell can be several times too narrow.", "The ground state leaves out spin–orbit coupling, which is strong on Rh, and can change or remove the moments, and with them the order and any gap."]}, "run_times": {"this_property": ["r²SCAN single point with force-theorem magnetic anisotropy, stopped by an error (18 atoms, 75 k-points, spin-polarised): 23 s on 16 vCPUs (AMD EPYC).", "r²SCAN single point (18 atoms, 75 k-points, spin-polarised): 17 s on 4 vCPUs (AMD EPYC).", "pymatgen, Ewald sums of magnetic dipoles: 1 s on 4 vCPUs (AMD EPYC).", "r²SCAN+SOC single point, 4 runs (18 atoms): from 34 s (75 k-points) to 3.1 min (240 k-points) on 16 vCPUs (AMD EPYC), summing to 6.2 min.", "Together these used 1.8 vCPU-hours."]}}